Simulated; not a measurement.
{"formula": "YAgTeSe", "space_group": "P2_1", "property": "large polarons", "method": {"name": "r²SCAN+rVV10, by Fröhlich's model and Feynman's solution of it, from the band masses, the Born charges and the vibrations at Γ, with the response to a field in r²SCAN", "program": "dft", "known_error": "In our tests on six simple semiconductors and halides, the electrons' coupling lay within 20% of the value that follows from measurements in five (listed by Devreese, arXiv:cond-mat/0004497) and was half of it in CuCl (whose measured phonon we took from memory), and holes, edges of d or f bands and compounds of Pb, Bi or Po weren't tested."}, "notes": ["Spin–orbit coupling is left out. Where an edge is made of the levels of Te or Se, other than s levels, it can change that carrier's mass severalfold, and the other values change with the mass.", "Masses are in electron masses, at the polar phonons' energy from each band edge, and α is the Fröhlich coupling. The model leaves out short-range forces, which can trap a carrier whatever its α.", "Here k is in the reciprocal vectors of the cell that is given.", "The remaining notes are on the crystal's structure and ground state.", "r²SCAN+rVV10 puts Cu's and Ag's filled d levels too high, so such a compound's gap is typically 0.6 to 1.1 eV too narrow, and can close."], "caution": "Some of these results are doubtful; see the notes after them.", "values": {"electron_frohlich_coupling": 1.07, "electron_polaron_binding_meV": 26, "electron_polaron_mass_m_e": 0.66, "hole_frohlich_coupling": 0.844, "hole_polaron_binding_meV": 20, "hole_polaron_mass_m_e": 0.48, "mean_longitudinal_polar_phonon_meV": 24}, "structure": {"cell": {"a": 4.435, "b": 6.944, "c": 6.935, "beta": 91.11}, "sites": [["Ag", "2a", 0.0024, 0, 0.2471], ["Y", "2a", 0.2107, 0.4832, 0.2757], ["Te", "2a", 0.2921, 0.1963, 0.9476], ["Se", "2a", 0.2717, 0.7889, 0.546]], "relaxed_in": "r²SCAN+rVV10", "starting_structure": "a calculated one from the Open Quantum Materials Database"}, "ground_state": {"method": "r²SCAN+rVV10", "program": "dft", "energy_above_hull_meV_per_atom": 48, "magnetic_order": "none"}, "notes_on_the_results": {"notes": ["ε∞ is 8.98 and ε₀ is 17.5, and 1/ε∞ − 1/ε₀, as a mean over directions, is 0.0542. The longitudinal polar modes that screen most lie between 17 and 27 meV.", "Electrons, at a point near k = (0.02, 0, 0.01): the conductivity mass is 0.54, and α uses ⟨√m⟩² = 0.66. Summed over the polar modes, α is 1.07, and with a mean phonon of 24 meV the length √(ħ/2mω) is 15.5 Å. The polaron is bound by 25.8 meV, and its mass is 0.66.", "Holes, at Γ: the conductivity mass is 0.41, and α uses ⟨√m⟩² = 0.41. Summed over the polar modes, α is 0.84, and with a mean phonon of 24 meV the length √(ħ/2mω) is 19.7 Å. The polaron is bound by 20.3 meV, and its mass is 0.48.", "Each band within 0.12 eV of an edge is calculated out to 0.4 Å⁻¹ from it, and interpolated smoothly between the calculated directions. The conductivity mass is from the carriers' mean squared speed in those bands, by Boltzmann's weights. Their kT is set to two fifths of the phonons' energy, so that a parabolic band's current would be carried at that energy.", "For the coupling and the range of masses, a band is taken as a parabola in each direction, which understates α and the polaron's mass where it flattens further out. Where it doesn't reach the phonons' energy, the parabola is fitted where it comes nearest to that, and is rough. In the coupling, a split-off band counts by its Boltzmann factor at 300 K, or is left out if it's over 0.04 eV away and flat in some direction. A polaron's mass is the conductivity mass times the factor that Feynman's whole solution gives for the ellipsoid that best fits its band.", "With so narrow a calculated gap, ε∞ and a light band's mass can be far off, and the polarons' values with them."]}, "run_times": {"this_property": ["r²SCAN+rVV10 finite-difference Γ-point phonons with their ground state (8 atoms, 112 k-points): 2.9 min on 16 vCPUs (Intel Xeon).", "r²SCAN DFPT permittivity and Born charges with their ground state (8 atoms, 112 k-points, further k-points of its own for the field's response): 55 s on 16 vCPUs (AMD EPYC).", "r²SCAN+rVV10 single point with band energies, 2 runs (8 atoms, 48 k-points): 9 s (bands at 197 k-points) and 28 s (bands at 105 k-points) on 16 vCPUs.", "r²SCAN+rVV10 single point with band energies, 3 runs (8 atoms, 48 k-points): from 11 s (bands at 1 k-point) to 16 s (bands at 17 k-points) on 4 vCPUs (Intel Xeon), summing to 39 s.", "Together these used 73 vCPU-minutes."]}}